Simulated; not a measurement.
{"formula": "Y2NiGa3", "space_group": "P3m1", "property": "relaxed structure and formation energy", "method": {"name": "r²SCAN", "program": "dft", "known_error": "On alloys and other crystals with few anions or none in our tests, it missed measured formation enthalpies by 0.05 eV per atom and volumes by 1.5% on average. Its competing phases and elements may have used any of our builds. Put on one zero, their energies agreed within 0.13 meV per atom in nine of ten, but about one magnetic run in fifty ended in another state."}, "notes": ["A learned potential took the relaxation's first steps, and DFT finished it. No distortion of lower symmetry was looked for, except any that an order of spins or orbitals brings, so the crystal may be unstable against one.", "The hull is built from a list of measured and predicted phases of these elements, in the same method. Most of those were relaxed by a learned potential and then loosely by DFT, which in a few left the potential's cell as it was.", "In our tests the cohesive energies of 22 transition metals missed by 0.4 eV per atom on average, and a compound carries its elements' errors in proportion.", "The states at the Fermi level are averaged over about 0.1 eV.", "A label such as Y1 counts that element's sites, in the structure's order.", "The formation energy is relative to hcp Y (ferromagnetic in r²SCAN, unlike the real metal; the moments lower that metal by about 40 meV per Y atom), ferromagnetic fcc Ni and α-Ga.", "The relaxed crystal is itself among the listed phases, one from the Materials Project."], "caution": "Some of these results are doubtful; see the notes after them.", "structure": {"cell": {"a": 4.231, "c": 7.605}, "sites": [["Y", "1a", 0, 0, 0], ["Y", "1a", 0, 0, 0.4631], ["Ni", "1b", "1/3", "2/3", 0.2023], ["Ga", "1b", "1/3", "2/3", 0.7712], ["Ga", "1c", "2/3", "1/3", 0.2392], ["Ga", "1c", "2/3", "1/3", 0.6928]], "relaxed_in": "r²SCAN", "before_relaxation": {"source": "a calculated one from the Materials Project", "space_group": "P3m1", "cell": {"a": 4.277, "c": 7.545}, "sites": [["Y", "1a", 0, 0, 0], ["Y", "1a", 0, 0, 0.466], ["Ni", "1b", "1/3", "2/3", 0.2018], ["Ga", "1b", "1/3", "2/3", 0.7722], ["Ga", "1c", "2/3", "1/3", 0.2416], ["Ga", "1c", "2/3", "1/3", 0.6899]]}}, "values": {"formation_energy_eV_per_atom": -0.693, "energy_above_hull_meV_per_atom": 44, "cohesive_energy_eV_per_atom": 4.26, "band_gap_eV": 0.0, "states_at_fermi_level_per_eV_per_atom": 0.37, "unenhanced_sommerfeld_coefficient_mJ_per_K2_per_mol_of_atoms": 0.86, "density_g_per_cm3": 6.28, "volume_Å3_per_atom": 19.65, "magnetic_order": "none", "dimensions_of_bonding": 3, "is_polar": true, "nearest_neighbours_Å": {"Ni–Ga": 2.46, "Ga–Ga": 2.51, "Y–Ni": 2.89, "Y–Ga": 2.98}, "neighbours": {"Y1": "3 Ni at 2.89 Å, 9 Ga (3 at 3.00, 3 at 3.05 and 3 at 3.38 Å) and 1 Y at 3.52 Å", "Y2": "9 Ga (3 at 2.98, 3 at 3.00 and 3 at 3.38 Å), 3 Ni at 3.15 Å and 1 Y at 3.52 Å", "Ni": "3 Ga at 2.46 Å and 6 Y (3 at 2.89 and 3 at 3.15 Å)", "Ga1": "3 Ga at 2.51 Å, 6 Y (3 at 3.00 and 3 at 3.38 Å) and 1 Ni at 3.28 Å", "Ga2": "3 Ni at 2.46 Å and 6 Y (3 at 2.98 and 3 at 3.05 Å)", "Ga3": "3 Ga at 2.51 Å and 6 Y (3 at 3.00 and 3 at 3.38 Å)"}, "lowest_mixture_of_other_formulas": [{"formula": "YNiGa2", "space_group": "Cmmm", "share_of_atoms": 0.667, "formation_energy_eV_per_atom": -0.708, "structure_is_by_analogy": true}, {"formula": "YGa", "space_group": "Cmcm", "share_of_atoms": 0.333, "formation_energy_eV_per_atom": -0.764, "structure_is_from": "the Materials Project"}], "energy_above_that_mixture_meV_per_atom": 34}, "notes_on_the_results": {"notes": ["The crystal lies 44 meV per atom above another structure of this formula, one built by analogy with a form of Lu₂CoGa₃, in space group P6_3/mmc. That structure has a formation energy of −0.737 eV per atom and 19.1 Å³ per atom, and is listed with 24 atoms in its primitive cell. On its own mesh of k-points, that structure's gap is zero in r²SCAN.", "The YNiGa₂ in the mixture lies 14 meV per atom below a measured form, which is in space group Cmcm (COD 1523101).", "No lower state came from starting with parallel or opposed spins."]}, "run_times": {"relaxation_and_ground_state": ["r²SCAN single point, 10 runs: from 12 s (6 atoms, 375 k-points, light settings) to 26 s (6 atoms, 375 k-points, spin-polarised, light settings) on 4 vCPUs, summing to 3.2 min.", "r²SCAN single point, 2 runs (12 atoms, spin-polarised, light settings): 36 s (250 k-points) and 40 s (288 k-points) on 16 vCPUs (Intel Xeon).", "r²SCAN relaxation (6 atoms, 375 k-points, 7 steps): 43 s on 4 vCPUs (Intel Xeon).", "r²SCAN relaxation (6 atoms, 972 k-points, 5 steps): 15 s on 16 vCPUs (Intel Xeon).", "r²SCAN single point with band energies (6 atoms, 405 k-points, bands at 238 k-points): 27 s on 4 vCPUs (Intel Xeon).", "Together these used 42 vCPU-minutes."]}}